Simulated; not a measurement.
{"series": "Knocking Zn, kicked with one shared ligand, off bare wurtzite ZnO(10-10), along the normal, after a modification (6 in the cell, or 4.5 per nm²)", "what_changes": "the modifier, and with it the site", "about": "These values are gathered from the members' own records, and the series may have further members that aren't given here. A pair of members is compared in the methods that have both. The methods disagree on it if two put it in opposite orders, each by more than any stated margin, and it's otherwise too close to tell if one is within that margin. Signs are counted likewise. A percentage is null where the mean size is within the margin. Agreement between methods doesn't show that they're right.", "quantities": [{"quantity": "the least kick that takes it off, in eV", "methods_and_checks": ["Molecular dynamics in r²SCAN in VASP, on few k-points, with each threshold found to within 3%. Where surfaces are compared, each has one site, chosen for its few bonds to the host, and beside a foreign atom if any is. It needn't be the easiest site. A group's atoms all get the same velocity, and the threshold for a recoil of just one of them could be quite different. A sample was searched again in other functionals. Three thresholds in r²SCAN were checked against electron-beam damage. A threshold's largest part is the energy to free an atom, which was checked by 24 elements' cohesive energies, without zero-point or spin–orbit terms. In r²SCAN those are a mean of 0.36 eV (6%) off, and the differences between elements 0.51 eV (25%), of which 94% have the right sign. The three thresholds meet the marks that were set beforehand, and those differences miss theirs, of 20%. Neither check has a surface of this sort, so it's unchecked."], "members": [{"member": "O replaced by 2 Cl: ZnCl from atom 89, with 4 bonds to Cl, O and Zn", "note": "Zn₂Cl₄ leaves. Its own record lists doubts.", "r²SCAN": 9.01}, {"member": "O replaced by 2 F: ZnF from atom 97, with 6 bonds to F, O and Zn", "note": "ZnF₂ leaves. Its own record lists doubts.", "r²SCAN": 6.88}]}, {"quantity": "the frozen removal energy, in eV", "methods_and_checks": ["In VASP, on few k-points. The energy to take the kicked atoms far away with every atom frozen, theirs and the slab's, as single points on the r²SCAN structure. The slab and the free atoms are each neutral, and each the lowest that a few starting spins led to. The other methods start from r²SCAN's electronic states, and only rVV10 has long-range dispersion. Nothing relaxes, so it's more than a desorption energy. It can't be measured."], "members": [{"member": "O replaced by 2 Cl: ZnCl from atom 89, with 4 bonds to Cl, O and Zn", "note": "Its own record lists doubts.", "r²SCAN": 6.34, "r²SCAN+rVV10": 6.63, "PBEsol": 6.14, "RPBE": 4.75, "HSE06": 6.44}, {"member": "O replaced by 2 F: ZnF from atom 97, with 6 bonds to F, O and Zn", "note": "Its own record lists doubts.", "r²SCAN": 8.36, "r²SCAN+rVV10": 8.63, "PBEsol": 7.79, "RPBE": 6.15, "HSE06": 8.7}], "agreement": {"margin": 0.1, "all methods": {"on_each_member's_sign": {"agree": 2, "disagree": 0}, "on_each_pair's_order": {"agree": 1, "disagree": 0}}, "r²SCAN+rVV10 against r²SCAN": {"on_each_member's_sign": {"agree": 2, "disagree": 0}, "on_each_pair's_order": {"agree": 1, "disagree": 0}, "mean_difference": 0.28, "mean_absolute_difference_as_percent_of_the_mean_size": 3.8, "mean_absolute_difference_in_changes_between_members_as_percent_of_their_mean_size": 1.0}, "PBEsol against r²SCAN": {"on_each_member's_sign": {"agree": 2, "disagree": 0}, "on_each_pair's_order": {"agree": 1, "disagree": 0}, "mean_difference": -0.385, "mean_absolute_difference_as_percent_of_the_mean_size": 5.2, "mean_absolute_difference_in_changes_between_members_as_percent_of_their_mean_size": 18.3}, "RPBE against r²SCAN": {"on_each_member's_sign": {"agree": 2, "disagree": 0}, "on_each_pair's_order": {"agree": 1, "disagree": 0}, "mean_difference": -1.9, "mean_absolute_difference_as_percent_of_the_mean_size": 25.9, "mean_absolute_difference_in_changes_between_members_as_percent_of_their_mean_size": 30.7}, "HSE06 against r²SCAN": {"on_each_member's_sign": {"agree": 2, "disagree": 0}, "on_each_pair's_order": {"agree": 1, "disagree": 0}, "mean_difference": 0.22, "mean_absolute_difference_as_percent_of_the_mean_size": 3.0, "mean_absolute_difference_in_changes_between_members_as_percent_of_their_mean_size": 11.9}}}]}